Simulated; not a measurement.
{"material": "amorphous SiO₂/largely crystalline HfO₂ with an oxide layer of Nd", "family": "dipole layers between amorphous silica and largely crystalline hafnia", "design": {"dopant": "Nd", "codopant": null, "share": 50}, "added_cations_1e14_per_cm2": {"Nd": 7.26}, "method": "Learned potentials made this structure. NEP89 quenched the two films, and PET-MAD relaxed them, and then, with every mass set to 25 u, melted the middle of the stack at 5000 K, held it at 3200 K for 4.5 ps, cooled it to 1400 K in 9 ps and then to 100 K, and relaxed it. r²SCAN in our DFT code at 500 eV (PAW, Γ point, dipole correction) then relaxed it for up to 12 steps, towards 0.12 eV/Å. Atoms tagged 0 stayed where the potentials put them, and those tagged 2 moved as one body. The undoped stacks' and crystalline oxides' values were calculated beforehand in our DFT code, with the same PAW files. A threshold shift is the vacuum step of a blank, which is the same stack with a layer of HfO₂, less this stack's. The learned potential is poor for open 4f shells, so it melted La in place of Nd, and only the DFT relaxation tells the two apart. There Nd is trivalent, with its 4f electrons held in the core, so their levels are left out of the gap.", "check_against_measurements": "This method missed its check: for six elements, differences between mean shifts were 0.32 V off, where 0.25 was allowed and predicting no change gives 0.44. That supports a large change's direction, and not its size. The other quantities are unchecked. No measured shift was compared for Nd.", "limits": "There is no silicon channel, gate metal or fixed charge, and the layer was put at the interface by hand. The potentials have no explicit long-range electrostatics. PET-MAD's energies favour large dipoles more than r²SCAN's do, so it probably exaggerates differences between layers. The slab's free faces can set its gap. The melt's height is fixed by an assumed volume for each oxide, which the added thickness mostly repeats.", "note": "This is one small glass. Its step scatters from glass to glass by 0.6 to 1.2 V, depending on the layer, so only the mean of many is a prediction. A state's shares are as our DFT code divides it among the atoms, and another division would give other shares.", "caution": "Some of these results are doubtful; see the notes after them.", "zero_of_the_shifts": "The blank only adds HfO₂ to HfO₂, which should shift nothing, yet its vacuum step lies 0.26 ± 0.05 V from that of the stack with no layer, for an unknown cause. So the zero of these shifts is unsure by about that much, and those from the blank were mostly more negative than the measured ones.", "threshold_shift_of_all_cells_V": {"mean": -0.508, "standard_error": 0.069, "cells": 127, "mean_from_the_stack_with_no_layer": -0.242}, "r2SCAN": {"vacuum_step_hafnia_less_silica_eV": -1.221, "slab_gap_eV": 4.156, "highest_filled_state_shares": {"O": 0.94, "Si": 0.0, "Hf": 0.04, "Nd": 0.02}, "lowest_empty_state_shares": {"O": 0.6, "Si": 0.06, "Hf": 0.03, "Nd": 0.31}, "threshold_shift_V": -0.64, "largest_force_left_eV_per_angstrom": 0.084, "dopants": {"Nd": {"effective_coordination_number": 4.58, "oxygen_bond_angstrom": 2.352, "share_of_its_oxygens_on_Si": 0.59, "share_of_its_oxygens_on_Hf": 0.55}}, "Si_O_Si_bridges": 39, "oxygens_on_one_Si": 18, "O_O_bonds": 0}, "structure_from_the_learned_potentials": {"cell_angstrom": [10.5, 10.5, 29.0], "elements": "O O O O Si O Si O O O O O Si O O Si Si Si O Si Si O O O Si O Si O O Si O O O Si O O O O O Si Si O O Si O O O O O Si Si O O O O O O Si Si O Si O O O Si Si O O Si O O Si O Hf Hf O O O O O O O O O O O O Hf O O Hf Hf O O O Hf Hf O O Hf O Hf Hf O Hf Hf Hf Hf O O Hf O Hf O O O O O O O O O O Hf O O O O Hf Hf Hf Hf O O O O Hf O Hf O O Hf O O O Nd Nd Nd O O O Nd O Nd Nd O O Nd O Nd O O O O", "tags": "01001111001000010100011011110001001000001110110010001011111100011010110121211222221112211222122211121112112111222212111121112122211212222221211111111111111111111111", "positions_angstrom": [[7.958, 3.794, 7.396], [6.206, 8.466, 9.764], [5.118, 6.359, 5.095], [9.864, 5.05, 5.845], [2.898, 9.62, 9.334], [0.789, 2.837, 9.5], [3.247, 4.705, 10.632], [9.07, 2.638, 11.776], [9.252, 0.925, 7.547], [0.346, 1.408, 5.414], [6.453, 3.551, 9.445], [6.62, 9.999, 7.409], [1.799, 3.466, 8.358], [5.679, 4.941, 7.184], [5.818, 0.955, 5.236], [8.428, 4.536, 15.555], [1.825, 1.175, 6.091], [6.765, 9.737, 13.234], [1.164, 7.209, 6.302], [4.845, 2.131, 5.787], [5.746, 4.946, 5.552], [4.708, 5.41, 10.786], [5.205, 9.339, 13.179], [1.703, 10.051, 6.097], [0.967, 1.335, 10.103], [6.961, 0.835, 13.231], [7.143, 7.876, 10.929], [6.548, 6.759, 11.96], [5.318, 7.782, 7.425], [0.31, 5.913, 6.876], [3.46, 8.271, 5.75], [3.11, 3.637, 11.812], [8.858, 8.914, 8.576], [5.643, 9.071, 8.358], [2.719, 8.664, 10.678], [2.117, 8.838, 8.176], [7.311, 4.863, 5.087], [4.976, 3.59, 5.035], [1.847, 2.175, 7.379], [2.095, 8.552, 6.577], [9.529, 7.567, 9.126], [1.514, 6.855, 16.269], [7.703, 0.542, 9.692], [9.296, 1.217, 5.917], [10.323, 1.882, 17.994], [3.109, 3.978, 9.161], [4.357, 10.012, 8.676], [9.771, 6.56, 7.902], [8.442, 7.049, 10.291], [6.4, 3.652, 7.868], [5.002, 7.804, 5.825], [8.697, 2.614, 5.341], [0.421, 7.713, 9.878], [8.28, 0.032, 5.368], [10.298, 0.281, 9.788], [9.503, 10.499, 15.62], [2.18, 5.965, 10.753], [8.955, 0.049, 8.866], [10.452, 2.348, 12.596], [9.803, 5.177, 16.127], [6.719, 10.214, 5.772], [3.318, 1.574, 5.514], [5.481, 2.404, 7.297], [1.099, 1.523, 11.705], [10.423, 6.612, 16.605], [8.514, 4.124, 5.899], [2.367, 0.595, 9.727], [6.064, 8.851, 5.147], [5.614, 5.365, 12.128], [7.483, 8.996, 14.504], [1.253, 4.799, 7.609], [1.566, 7.457, 11.003], [6.38, 2.458, 22.141], [8.896, 9.371, 19.919], [7.844, 2.456, 23.534], [7.035, 7.593, 16.805], [9.927, 4.208, 20.232], [1.126, 5.958, 22.144], [1.127, 9.463, 22.141], [1.129, 2.462, 22.151], [9.102, 9.472, 21.943], [3.891, 7.712, 23.9], [5.058, 9.652, 18.278], [7.9, 0.725, 20.02], [10.432, 1.271, 13.789], [6.697, 4.204, 23.963], [3.854, 9.473, 21.945], [0.984, 0.178, 18.535], [4.214, 1.986, 14.226], [3.889, 4.21, 23.911], [5.267, 7.707, 22.434], [7.849, 5.955, 23.533], [8.81, 2.954, 15.337], [1.452, 7.711, 23.953], [9.105, 2.459, 21.952], [5.261, 0.709, 22.433], [6.417, 0.772, 18.617], [1.837, 9.4, 14.419], [7.763, 7.669, 20.174], [0.011, 0.711, 22.436], [5.095, 0.76, 20.301], [6.321, 7.533, 18.72], [3.824, 9.611, 19.745], [6.702, 7.706, 23.959], [6.152, 4.263, 18.339], [8.285, 9.293, 16.617], [7.849, 9.46, 23.53], [3.787, 2.522, 19.788], [4.97, 5.978, 18.075], [2.612, 0.83, 19.582], [2.599, 5.958, 23.53], [6.376, 9.458, 22.144], [2.598, 2.46, 23.538], [9.136, 4.21, 23.907], [9.875, 9.469, 18.132], [1.445, 0.708, 23.962], [1.544, 0.25, 16.639], [2.31, 8.913, 18.502], [2.49, 3.887, 19.387], [7.457, 5.648, 18.899], [9.136, 0.708, 23.908], [10.315, 7.789, 20.403], [5.118, 4.132, 20.197], [9.203, 6.122, 19.833], [6.694, 0.709, 23.959], [6.984, 0.55, 16.636], [3.887, 0.711, 23.907], [1.448, 4.212, 23.965], [0.014, 7.711, 22.431], [9.223, 2.336, 19.712], [2.294, 8.743, 16.313], [0.013, 4.208, 22.439], [7.414, 9.38, 18.493], [9.104, 5.961, 21.947], [9.141, 7.712, 23.9], [3.856, 5.956, 21.947], [2.598, 9.463, 23.528], [3.854, 2.463, 21.952], [5.261, 4.205, 22.438], [5.032, 2.415, 18.095], [6.378, 5.954, 22.148], [0.019, 1.766, 15.877], [4.808, 7.781, 20.2], [4.08, 8.379, 15.802], [0.816, 7.581, 12.406], [8.955, 5.02, 12.19], [6.385, 2.123, 15.171], [3.127, 5.944, 19.598], [10.234, 6.52, 18.188], [4.799, 5.486, 13.522], [6.708, 4.171, 12.18], [5.776, 7.193, 14.974], [0.412, 3.866, 12.974], [6.816, 2.047, 11.023], [10.133, 9.23, 13.766], [8.113, 5.402, 14.212], [9.69, 7.853, 15.819], [2.663, 4.049, 14.012], [10.389, 0.616, 20.299], [3.281, 0.234, 13.325], [7.624, 9.082, 11.93], [1.568, 2.842, 15.429], [7.565, 2.786, 18.669], [6.944, 4.398, 16.318]]}, "structure_after_r2SCAN": {"cell_angstrom": [10.5, 10.5, 29.0], "elements": "O O O O Si O Si O O O O O Si O O Si Si Si O Si Si O O O Si O Si O O Si O O O Si O O O O O Si Si O O Si O O O O O Si Si O O O O O O Si Si O Si O O O Si Si O O Si O O Si O Hf Hf O O O O O O O O O O O O Hf O O Hf Hf O O O Hf Hf O O Hf O Hf Hf O Hf Hf Hf Hf O O Hf O Hf O O O O O O O O O O Hf O O O O Hf Hf Hf Hf O O O O Hf O Hf O O Hf O O O Nd Nd Nd O O O Nd O Nd Nd O O Nd O Nd O O O O", "tags": "01001111001000010100011011110001001000001110110010001011111100011010110121211222221112211222122211121112112111222212111121112122211212222221211111111111111111111111", "positions_angstrom": [[7.958, 3.794, 7.396], [6.237, 8.483, 9.756], [5.118, 6.359, 5.095], [9.864, 5.05, 5.845], [2.888, 9.626, 9.345], [0.767, 2.835, 9.464], [3.276, 4.758, 10.647], [9.21, 3.003, 11.695], [9.252, 0.925, 7.547], [0.346, 1.408, 5.414], [6.39, 3.596, 9.44], [6.62, 9.999, 7.409], [1.799, 3.466, 8.358], [5.679, 4.941, 7.184], [5.818, 0.955, 5.236], [8.38, 4.92, 15.513], [1.825, 1.175, 6.091], [6.858, 9.86, 13.075], [1.164, 7.209, 6.302], [4.845, 2.131, 5.787], [5.746, 4.946, 5.552], [4.739, 5.473, 10.841], [5.349, 9.288, 13.04], [1.703, 10.051, 6.097], [0.971, 1.35, 10.102], [6.882, 0.971, 13.047], [7.199, 7.932, 10.911], [6.564, 6.898, 11.991], [5.318, 7.782, 7.425], [0.31, 5.913, 6.876], [3.46, 8.271, 5.75], [3.162, 3.659, 11.792], [8.858, 8.914, 8.576], [5.643, 9.071, 8.358], [2.674, 8.693, 10.703], [2.117, 8.838, 8.176], [7.311, 4.863, 5.087], [4.976, 3.59, 5.035], [1.847, 2.175, 7.379], [2.095, 8.552, 6.577], [9.545, 7.572, 9.119], [1.492, 7.206, 16.32], [7.708, 0.584, 9.7], [9.296, 1.217, 5.917], [10.243, 2.228, 17.917], [3.086, 4.036, 9.176], [4.357, 10.012, 8.676], [9.771, 6.56, 7.902], [8.478, 7.047, 10.311], [6.4, 3.652, 7.868], [5.002, 7.804, 5.825], [8.697, 2.614, 5.341], [0.453, 7.691, 9.827], [8.28, 0.032, 5.368], [10.292, 0.289, 9.806], [9.403, 10.84, 15.561], [2.201, 6.013, 10.83], [8.947, 0.058, 8.878], [10.56, 2.602, 12.534], [9.747, 5.524, 16.143], [6.719, 10.214, 5.772], [3.318, 1.574, 5.514], [5.481, 2.404, 7.297], [1.087, 1.619, 11.688], [10.386, 6.968, 16.584], [8.514, 4.124, 5.899], [2.352, 0.608, 9.693], [6.064, 8.851, 5.147], [5.673, 5.483, 12.17], [7.538, 9.238, 14.413], [1.253, 4.799, 7.609], [1.523, 7.487, 11.029], [6.296, 2.86, 22.085], [8.788, 9.747, 19.866], [7.761, 2.858, 23.477], [6.906, 7.965, 16.699], [9.837, 4.595, 20.175], [1.043, 6.361, 22.088], [1.043, 9.865, 22.084], [1.046, 2.864, 22.094], [9.019, 9.874, 21.887], [3.807, 8.114, 23.844], [4.916, 10.115, 18.162], [7.825, 1.112, 19.914], [10.319, 1.562, 13.733], [6.613, 4.606, 23.907], [3.77, 9.875, 21.888], [0.895, 0.541, 18.491], [4.334, 2.176, 14.299], [3.805, 4.612, 23.854], [5.183, 8.109, 22.378], [7.765, 6.358, 23.476], [8.796, 3.365, 15.175], [1.368, 8.113, 23.897], [9.021, 2.862, 21.895], [5.177, 1.111, 22.377], [6.324, 1.165, 18.528], [1.691, 9.611, 14.41], [7.672, 8.037, 20.12], [-0.073, 1.114, 22.379], [5.028, 1.145, 20.245], [6.261, 7.87, 18.644], [3.756, 10.011, 19.676], [6.618, 8.109, 23.903], [6.077, 4.617, 18.24], [8.233, 9.634, 16.578], [7.766, 9.862, 23.474], [3.692, 2.915, 19.734], [4.873, 6.347, 17.972], [2.532, 1.215, 19.51], [2.515, 6.361, 23.474], [6.292, 9.86, 22.088], [2.514, 2.862, 23.482], [9.053, 4.613, 23.851], [9.776, 9.84, 18.088], [1.361, 1.111, 23.906], [1.453, 0.526, 16.578], [2.237, 9.263, 18.473], [2.395, 4.261, 19.34], [7.364, 6.025, 18.821], [9.052, 1.11, 23.852], [10.217, 8.185, 20.354], [5.009, 4.567, 20.13], [9.113, 6.504, 19.785], [6.61, 1.111, 23.903], [6.935, 0.918, 16.558], [3.803, 1.114, 23.85], [1.365, 4.615, 23.908], [-0.07, 8.114, 22.375], [9.157, 2.723, 19.638], [2.238, 9.088, 16.309], [-0.071, 4.61, 22.383], [7.291, 9.73, 18.435], [9.02, 6.364, 21.891], [9.057, 8.115, 23.844], [3.773, 6.359, 21.891], [2.514, 9.866, 23.472], [3.77, 2.866, 21.896], [5.177, 4.607, 22.382], [4.95, 2.811, 18.068], [6.294, 6.357, 22.092], [-0.029, 2.101, 15.796], [4.762, 8.182, 20.116], [4.027, 9.033, 15.5], [0.636, 7.617, 12.368], [9.133, 5.319, 12.323], [6.539, 2.408, 14.974], [3.182, 6.287, 19.569], [10.117, 6.939, 18.153], [4.845, 5.659, 13.573], [6.798, 4.321, 12.273], [5.778, 7.537, 14.816], [0.573, 4.089, 12.948], [7.145, 2.288, 11.003], [10.095, 9.538, 13.753], [8.088, 5.864, 14.221], [9.677, 8.203, 15.772], [2.896, 4.046, 13.969], [10.311, 1.002, 20.241], [3.595, 0.113, 13.731], [7.767, 9.162, 11.853], [1.555, 3.085, 15.423], [7.492, 3.195, 18.628], [6.895, 4.697, 16.244]]}, "notes_on_the_results": {"known_limit": "Where our DFT code holds a lanthanide's 4f shell in the core, it uses pslibrary's PAW files with an added f projector. That projector was set by agreement with VASP, so a repeat in VASP isn't wholly independent. "}, "run_times": ["melt and quench of 2 cells with the learned potential PET-MAD, 64 runs (164 atoms): 2,869 to 5,592 s each on 4 vCPUs (AMD EPYC, Intel Xeon).", "r²SCAN relaxation in our DFT code, 127 runs (164 atoms): 146 to 1,504 s each on 16 vCPUs (AMD EPYC, Intel Xeon).", "HSE06 single point in our DFT code, 4 runs (164 atoms): 504 to 680 s each on 16 vCPUs (AMD EPYC, Intel Xeon)."]}